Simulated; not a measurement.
{"formula": "Ba6NiZn", "space_group": "P-31c", "property": "magnetic moments under pressure", "method": {"name": "r²SCAN, from cells of slightly less and more volume with the shape and atoms relaxed, at 0 K", "program": "dft", "known_error": "In our tests of r²SCAN on three strongly magnetic metals, the net moment's fall with pressure was within 12% of the measured one in two of them, but three times too small in YFe₂, and in 29 crystals whose d ln m/d ln V was 1 or more, another meta-GGA found no magnetic order in half, and typically differed by a factor of two in the rest."}, "caution": "The crystal's structure or ground state is in some doubt; see the notes after the results.", "values": {"log_moment_slope_with_log_volume": null, "hydrostatic_bulk_modulus_GPa": null}, "structure": {"cell": {"a": 7.971, "c": 15.214}, "sites": [["Ba", "12i", 0.003, 0.3186, 0.6196], ["Ni", "2b", 0, 0, 0], ["Zn", "2c", "1/3", "2/3", 0.25]], "relaxed_in": "r²SCAN", "starting_structure": "a calculated one from the Alexandria database"}, "ground_state": {"method": "r²SCAN", "program": "dft", "energy_above_hull_meV_per_atom": 60, "magnetic_order": "antiferromagnetic"}, "notes_on_the_results": {"notes": ["The moments end in another state, even with no strain, so the numbers that follow may be far off, and don't count as results. With 2% less and more volume (steps of 0.02 in ln V), and the shape and atoms relaxed, in the same magnetic order, the pressure changes by +0.23 and −0.21 GPa, which is a bulk modulus of 11.0 GPa. Each 1% of volume changes a by 0.34% and c by 0.32%. The integral of the spin density's size, which is 0.35 μB per atom, changes by −1.24% when squeezed and by +1.11% when stretched, so d ln m/d ln V is 0.59.", "The remaining notes are on the crystal's structure and ground state.", "Only some starts reach its moments, and DFT often gives such a metal moments that the real one lacks, so this one's may not be real.", "In its magnetic order, a distortion shifts atoms by up to 0.02 Å, which is averaged out in the structure that is given."]}, "run_times": {"this_property": ["r²SCAN relaxation in a fixed cell, 5 runs (32 atoms, 75 k-points, spin-polarised): from 2.5 min (1 step) to 5.5 min (3 steps) on 16 vCPUs (Intel Xeon), summing to 20 min."]}}